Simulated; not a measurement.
{"formula": "CuS", "space_group": "P6_3/mmc", "property": "relaxed structure and ground state", "method": {"name": "vdW-DF2", "program": "VASP 6.6.1", "in_general": "The crystal is relaxed with density functional theory in VASP, a plane-wave PAW code, using vdW-DF2, a nonlocal van der Waals functional, with spin. DFT starts from a learned potential's guess (PET-MAD or PET-OMat) where that lies near the starting structure, and from the starting structure too where the guess goes far. A few collinear magnetic orders are tried wherever a moment survives, and the relaxation keeps the starting symmetry unless such an order lowers it. All this is at 0 K, for perfectly ordered crystals, without zero-point energy, spin–orbit coupling or a Hubbard U. VASP gives the energies, forces and stresses, and our own optimiser moves the atoms and the cell, with the stress corrected for the finite cutoff."}, "values": {"volume_Å3_per_atom": 19.14, "density_g_per_cm3": 4.15, "formation_energy_eV_per_atom": -0.291, "band_gap_eV": 0.0, "magnetic_order": "none"}, "structure": {"cell": {"a": 3.932, "c": 17.154}, "sites": [["Cu", "2c", "1/3", "2/3", 0.25], ["Cu", "4f", "1/3", "2/3", 0.6051], ["S", "2d", "1/3", "2/3", 0.75], ["S", "4e", 0, 0, 0.0632]], "relaxed_in": "vdW-DF2", "starting_structure": "a measured one from the Crystallography Open Database", "before_relaxation": {"space_group": "P6_3/mmc", "cell": {"a": 3.796, "c": 16.382}, "sites": [["Cu", "2c", "1/3", "2/3", 0.25], ["Cu", "4f", "1/3", "2/3", 0.6072], ["S", "2d", "1/3", "2/3", 0.75], ["S", "4e", 0, 0, 0.0637]]}}, "measured": ["Measured at an unlisted temperature: a = 3.796 Å and c = 16.382 Å (Ohmasa et al., Mineralogical Journal, 1977; COD 9009723). The relaxed volume is 12.3% larger. In the measured cell, the relaxed fractional coordinates put every atom within 0.04 Å of its measured place."], "notes_on_the_results": {"notes": ["Relaxed CuS: space group P6_3/mmc, 12 atoms in the primitive cell, 19.14 Å³ per atom, 4.15 g/cm³", "Neighbours: Cu1 has 3 S at 2.27 Å [CuS₃ trigonal plane]. Cu2 has 4 S (3 at 2.38 and 1 at 2.49 Å) [CuS₄ tetrahedron]. S1 has 5 Cu (3 at 2.27 and 2 at 2.49 Å). S2 has 1 S at 2.17 Å and 3 Cu at 2.38 Å. The shortest Cu–Cu distance is 3.37 Å.", "Formation energy: −0.291 eV per atom, from fcc Cu (space group Fm-3m) and orthorhombic S₈ (space group Fddd).", "Magnetism: no moments. No lower state came from starting with parallel spins.", "Band gap (vdW-DF2): none, so it is a metal. The density of states at the Fermi level, averaged over about 0.1 eV, is 0.35 per eV per atom."]}, "run_times": {"this_calculation": ["VASP, vdW-DF2 single point, 4 runs (12 atoms): from 51 s (128 k-points, light settings) to 93 s (300 k-points) on 16 vCPUs, summing to 4.7 min.", "The learned potential PET-OMat, finite-difference Hessian to precondition DFT's relaxation (12 atoms): 9 s on 4 vCPUs (Intel Xeon).", "VASP, vdW-DF2 relaxation (12 atoms, 128 k-points, 5 steps): 3.4 min on 16 vCPUs (AMD EPYC).", "VASP, vdW-DF2 single point with band energies (12 atoms, 300 k-points, bands at 66 k-points): 2.5 min on 16 vCPUs (AMD EPYC).", "Together these used 2.8 vCPU-hours."]}}